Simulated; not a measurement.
{"formula": "Al2Se2IBr", "space_group": "Cm", "property": "orbital make-up of the electronic states", "method": {"name": "r²SCAN+rVV10, with Löwdin's projections of the states", "program": "our DFT code", "known_error": "In our tests on 61 crystals, our DFT code and VASP agreed within 0.05 eV on a centre and 1 point on a share nine times in ten, but another choice of orbitals often changes a share by 10 to 60% of itself, and typically moves a centre by 0.1 eV, or by 0.3 for an early metal's d and 0.7 for a metal's p."}, "notes": ["Our DFT code projects the states on free atoms' orbitals, made orthogonal by Löwdin's method, and our own script averages over energy, so counts and shares are approximate.", "A shell's centre is the mean energy of the middle 80% of its filled states, over all its element's atoms, and its marks are the means around their 10% and 90% points. Its count includes its share of the bonds, so a formally empty shell has one too.", "Energies are from the valence-band top, and states are counted down to −17 eV. A shell may have gaps between its marks, so its centre is a mean and needn't be a level. Weight in a distant band can pull a mark far out, and the centre too.", "The shares of the highest filled and the lowest empty state are means over any states that are degenerate with them. Those within 0.3 eV can differ, since a flatter band nearby can outweigh that state.", "These states are calculated without spin–orbit coupling, which would split Br 4p, I 5p and Se 4p.", "The remaining notes are on the crystal's structure and ground state.", "The gap in r²SCAN+rVV10 is typically 20 to 30% too narrow, by our tests.", "With spin–orbit coupling a gap in r²SCAN+rVV10 is usually too narrow, so it needn't be nearer the real one than the gap without."], "caution": "Some of these results are doubtful; see the notes after them.", "structure": {"cell": {"a": 14.774, "b": 3.866, "c": 7.042, "beta": 115.28}, "sites": [["Al", "2a", 0, 0, 0], ["Al", "2a", 0.3554, 0, 0.0995], ["Se", "2a", 0.5379, 0, 0.2332], ["Se", "2a", 0.8164, 0, 0.8666], ["I", "2a", 0.2909, 0, 0.3707], ["Br", "2a", 0.0629, 0, 0.7584]], "relaxed_in": "r²SCAN+rVV10", "starting_structure": "a calculated one from the Open Quantum Materials Database"}, "values": {"filled_shells": {"Al 3p": {"electrons_per_atom": 1.6, "centre_eV": null, "lower_mark_eV": null, "upper_mark_eV": -2.2}, "Se 4p": {"electrons_per_atom": 4.5, "centre_eV": -2.97, "lower_mark_eV": -5.6, "upper_mark_eV": -1.5}, "I 5p": {"electrons_per_atom": 5.3, "centre_eV": -1.84, "lower_mark_eV": -3.9, "upper_mark_eV": -0.6}, "Br 4p": {"electrons_per_atom": 5.4, "centre_eV": -2.54, "lower_mark_eV": -4.5, "upper_mark_eV": -1.4}}, "shares_within_0.3_eV_of_the_valence_band_top_percent": {"I 5p": 93, "Se 4p": 3, "Al 3p": 2, "Br 4p": 1, "the rest": 1}, "shares_within_0.3_eV_of_the_conduction_band_bottom_percent": {"Al 3p": 34, "Se 4p": 8, "I 5p": 1, "Br 4p": 1, "the rest": 55}, "shares_of_the_highest_filled_state_percent": {"I 5p": 93, "Se 4p": 5, "Al 3p": 1, "the rest": 1}, "shares_of_the_lowest_empty_state_percent": {"Al 3p": 36, "Se 4p": 8, "the rest": 55}}, "ground_state": {"method": "r²SCAN+rVV10", "program": "our DFT code", "energy_above_hull_meV_per_atom": 21, "magnetic_order": "none"}, "notes_on_the_results": {"notes": ["Part of Al 3p lies far down, among the s bands, which pull its lower mark down to −13.8 eV, and can pull its centre too, which comes out at −6.28 eV, so neither is given as a value.", "The rest of the states lies in shells that aren't named, such as most elements' outer s, or in no orbital, as between the atoms. At the conduction-band bottom it is so large that the named shells are a poor description."]}, "run_times": {"this_property": ["Our DFT code, r²SCAN+rVV10 single point with density of states (6 atoms, 196 k-points, 2,025-point k-mesh for the density of states): 72 s on 16 vCPUs (Intel Xeon)."]}}